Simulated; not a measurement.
{"property": "migration barrier, by several methods", "host": "LaAlO3", "host_structure": "rhombohedral", "defect": "interstitial Cu", "charge": 2, "unpaired_electrons": 1, "definition": "The highest point of the lowest path that was found on which the guest can travel without end in at least one direction, counted from the defect's lowest form (a form is a relaxed local minimum), at a fixed charge and spin. As for diffusion in equilibrium, the path needn't pass through that form, though a guest that starts there has to get out of it first. The guest may take a host atom's site while that atom stays beside it (within 3.3 Å for the lowest form, unless the path has a lower one, and about 4.7 Å on the way, or 0.3 Å more in the larger cell). It leaves out the energy to form the defect, and any trapping at others. That path is r²SCAN's, for travel in all three dimensions, to within about 0.05 eV. A rough first look in r²SCAN tried the charges +2, +1 and 0, and set aside 0, for which it had no lowest form that held its carriers. This one was taken as the lowest of the rest over part of the gap. It needn't be the stable one at a given Fermi level.", "in_every_method": "The structures are r²SCAN's, in fixed supercells on the host's r²SCAN lattice, and the other methods' values are at those. A method shares the doubts of those that it builds on. There is no zero-point, thermal or spin–orbit term, and the two functionals have no added dispersion term. The number of unpaired electrons is held. A charged cell has a uniform background, and no correction, which would nearly cancel in a barrier.", "check_against_measurements": "The only measured barriers of interstitials in oxides were of H, Li and He in TiO₂, SnO₂ and In₂O₃. The methods agreed far better with each other than with those. The search can miss a lower form or path, which no later method would mend, and a measured barrier can include trapping or be along a harder direction.", "methods": [{"method": "r²SCAN", "program": "dft", "how": "Plane-wave PAW DFT, on the host's r²SCAN lattice, with the supercell fixed and all atoms free. Forms were relaxed from many starts and joined by climbing-image elastic bands, in r²SCAN at 420 eV, in 80 sites with one mean-value k-point. The search then went on from its low forms and hops in 270 sites with the Γ point. In all it took 93 relaxations and 62 bands in r²SCAN. r²SCAN's barrier is from single points on the deciding structures, at 520 eV with one mean-value k-point. Those runs were made earlier, and aren't among the times below.", "known_error": "It missed 5 measured barriers in oxides by 0.42 eV on average (at worst 1.16 too low).", "barrier_eV": 2.04}, {"method": "HSE06", "program": "dft", "how": "r²SCAN's value, plus the change from r²SCAN to HSE06 in self-consistent single points, in 80 sites at 520 eV with one mean-value k-point.", "known_error": "It missed 5 measured barriers in oxides by 0.44 eV on average (at worst 1.17 too low).", "barrier_eV": 1.98}, {"method": "RPA+ on r²SCAN's orbitals", "program": "dft", "how": "r²SCAN's value, plus the change from r²SCAN to exact exchange with random-phase correlation and a local short-range correction, evaluated once on r²SCAN's orbitals. That is for the whole cell of 80 sites at 500 eV, without the cores' correlation, at the one k-point (½, ½, 0).", "known_error": "It missed 5 measured barriers in oxides by 0.47 eV on average (at worst 1.16 too low). Another k-point moved its change by up to 0.24 eV in a test with a small gap, and by 0.03 or less in four others.", "barrier_eV": 2.17, "each_run_with_its_scf": ["17.4 minutes on 32 vCPUs, with 24 GiB", "23.2 minutes on 32 vCPUs, with 24 GiB"]}, {"method": "RPA+ on HSE06's orbitals", "program": "dft", "how": "HSE06's value, plus the change from HSE06 to exact exchange with random-phase correlation and a local short-range correction, evaluated once on HSE06's orbitals. That is for the whole cell of 80 sites at 500 eV, without the cores' correlation, at the one k-point (½, ½, 0).", "known_error": "It missed 5 measured barriers in oxides by 0.47 eV on average (at worst 1.16 too low). Other k-points moved its change by up to 0.05 eV in five hops in Si and Ge.", "barrier_eV": 2.19, "each_run_with_its_scf": ["22.2 minutes on 32 vCPUs, with 36 GiB", "26.5 minutes on 32 vCPUs, with 36 GiB"]}, {"method": "CCSD(T) embedded in RPA+", "program": "dft", "how": "The value in RPA+ on HSE06's orbitals, plus the change when coupled cluster with singles, doubles and perturbative triples replaces it for a region around the defect, in the same cell and at the same k-point. It keeps about 8 to 11 virtual natural orbitals for each occupied one, with an MP2 correction for more. The rest of the crystal stays in RPA+.", "known_error": "It missed 5 measured barriers in oxides by 0.46 eV on average (at worst 1.13 too low). A larger region or more virtual orbitals moved it by up to 0.03 eV in five simple closed-shell hops.", "why_null": "It wasn't run, since a region of whole shells, with all the nearest neighbours of the atoms that change, would have over about 33 occupied orbitals, the limit that was set for these machines' memory.", "barrier_eV": null}], "structures": {"about": "r²SCAN's places in the smaller cell, in Å, of the atoms near the change, at the minimum and then at the saddle, where like atoms are paired by nearness. The saddle needn't lie beside the minimum, so the arrows needn't show a single hop, and an atom's periodic image may be nearer to the guest than the place that is shown.", "unit_cell_ang": [[5.368, 0.0, 0.0], [-2.684, 4.649, 0.0], [0.0, 0.0, 13.11]], "supercell_ang": [[5.368, 3.099, 8.74], [-5.368, 3.099, 8.74], [0.0, -6.198, 8.74]], "atoms": ["Cu 0.00 0.00 0.00 → 0.16 -0.78 1.09", "O 1.25 -0.82 1.16 → 1.98 -0.79 1.08", "O 0.06 1.58 1.04 → 0.08 1.27 0.95", "O -0.06 -1.58 -1.04 → 0.06 -1.32 -0.84", "O -1.25 0.82 -1.16 → -1.62 0.78 -1.10", "Al 1.36 0.79 2.22 → 1.49 0.88 2.25", "Al 1.36 -2.36 0.00 → 1.50 -2.43 -0.07", "O -0.09 0.12 3.30 → 0.06 -0.23 3.02", "O 0.03 -3.22 1.08 → 0.07 -2.83 1.23", "La 4.02 -0.77 1.09 → 4.17 -0.77 1.10", "La -1.75 -0.99 1.40 → -2.06 -0.77 1.10", "La 1.75 0.99 -1.40 → 1.43 0.82 -1.16", "La 1.33 -2.33 3.29 → 1.43 -2.38 3.34", "O 2.63 -1.38 -1.08 → 2.70 -1.76 -1.29", "O 2.73 -3.06 1.04 → 2.73 -3.35 0.94", "O 2.62 -0.03 3.31 → 2.70 0.20 3.46", "O 2.74 1.42 1.02 → 2.72 1.78 1.24", "Al -1.36 -0.79 -2.22 → -1.36 -0.74 -2.14", "Al -1.36 2.36 0.00 → -1.35 2.27 -0.02", "O -2.63 1.38 1.08 → -2.74 1.61 1.17", "O -1.29 -2.33 3.29 → -1.62 -2.33 3.28", "O 4.11 -2.28 3.21 → 3.89 -2.30 3.23", "O 4.16 0.87 -1.22 → 3.89 0.74 -1.05", "O -2.74 -1.42 -1.02 → -2.76 -1.63 -1.13"]}, "run_times": ["r²SCAN single point, in the DFT code, 2 runs (81 atoms): 14 to 16 s each on 16 vCPUs (AMD EPYC).", "HSE06 single point, in the DFT code, 2 runs (81 atoms): 69 to 94 s each on 16 vCPUs (AMD EPYC).", "RPA+ single point on r²SCAN's orbitals, in the DFT code, 2 runs (81 atoms): 1,046 to 1,394 s each on 32 vCPUs (AMD EPYC).", "RPA+ single point on HSE06's orbitals, in the DFT code, 2 runs (81 atoms): 1,335 to 1,594 s each on 32 vCPUs (AMD EPYC)."]}